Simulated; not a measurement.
{"material": "amorphous SiO₂/largely crystalline HfO₂ with an oxide layer of 75% Rb and 25% Ti", "family": "dipole layers between amorphous silica and largely crystalline hafnia", "design": {"dopant": "Ti", "codopant": "Rb", "share": 75}, "added_cations_1e14_per_cm2": {"Rb": 5.44, "Ti": 1.81}, "method": "Learned potentials made this structure. NEP89 quenched the two films, and PET-MAD relaxed them, and then, with every mass set to 25 u, melted the middle of the stack at 5000 K, held it at 3200 K for 4.5 ps, cooled it to 1400 K in 9 ps and then to 100 K, and relaxed it. r²SCAN at 500 eV (PAW, Γ point, dipole correction) then relaxed it for up to 12 steps, towards 0.12 eV/Å. Atoms tagged 0 stayed where the potentials put them, and those tagged 2 moved as one body. The undoped stacks' and crystalline oxides' values were calculated beforehand in the DFT code, with the same PAW files. A threshold shift is the vacuum step of a blank, which is the same stack with a layer of HfO₂, less this stack's.", "check_against_measurements": "This method missed its check: for six elements, differences between mean shifts were 0.32 V off, where 0.25 was allowed and predicting no change gives 0.44. That supports a large change's direction, and not its size. The other quantities are unchecked. No measured shift was compared for Rb. Measured with Ti alone, in other stacks: about +0.25 V for 1 nm of its oxide (Maeng et al., Applied Physics Letters 96, 082905, 2010).", "limits": "There is no silicon channel, gate metal or fixed charge, and the layer was put at the interface by hand. The potentials have no explicit long-range electrostatics. PET-MAD's energies favour large dipoles more than r²SCAN's do, so it probably exaggerates differences between layers. The slab's free faces can set its gap. The melt's height is fixed by an assumed volume for each oxide, which the added thickness mostly repeats.", "note": "This is one small glass. Its step scatters from glass to glass by 0.6 to 1.2 V, depending on the layer, so only the mean of many is a prediction. A state's shares are as the DFT code divides it among the atoms, and another division would give other shares.", "zero_of_the_shifts": "The blank only adds HfO₂ to HfO₂, which should shift nothing, yet its vacuum step lies 0.26 ± 0.05 V from that of the stack with no layer, for an unknown cause. So the zero of these shifts is unsure by about that much, and those from the blank were mostly more negative than the measured ones.", "threshold_shift_of_all_cells_V": {"mean": -1.564, "standard_error": 0.106, "cells": 126, "mean_from_the_stack_with_no_layer": -1.302}, "r2SCAN": {"vacuum_step_hafnia_less_silica_eV": -0.169, "slab_gap_eV": 3.406, "highest_filled_state_shares": {"Si": 0.0, "O": 0.95, "Hf": 0.05, "Rb": 0.0, "Ti": 0.0}, "lowest_empty_state_shares": {"Si": 0.03, "O": 0.22, "Hf": 0.01, "Rb": 0.0, "Ti": 0.74}, "threshold_shift_V": -1.447, "largest_force_left_eV_per_angstrom": 0.109, "dopants": {"Rb": {"effective_coordination_number": 5.75, "oxygen_bond_angstrom": 2.974, "share_of_its_oxygens_on_Si": 0.5, "share_of_its_oxygens_on_Hf": 0.5}, "Ti": {"effective_coordination_number": 3.71, "oxygen_bond_angstrom": 1.809, "share_of_its_oxygens_on_Si": 0.5, "share_of_its_oxygens_on_Hf": 0.5}}, "Si_O_Si_bridges": 45, "oxygens_on_one_Si": 6, "O_O_bonds": 0}, "structure_from_the_learned_potentials": {"cell_angstrom": [10.5, 10.5, 29.0], "elements": "Si O Si O O O O O O Si O O O O Si Si O Si O Si O O O O Si O Si Si O O Si O O Si Si Si O O O Si O Si O O O Si Si Si Si O O O O O O O O O O O Si Si O O Si O O Si O O O O Hf O O O O O O O O O O O Hf Hf Hf O Hf O O O O O Hf Hf O O Hf O Hf O O O Hf O O O O Hf Hf O O Hf O O O O Hf Hf O O Hf Hf O O Hf O O Hf O O O Hf Hf O O O Hf O Hf O Hf O Rb O Ti O Ti Rb O Rb O Rb O O Rb O Rb", "tags": "111010101100101011100001100001100000100110101101111001101110001000011100111121222112111212221112212122221211222122212111211211122111122112212222111111111111111", "positions_angstrom": [[6.157, 9.801, 10.615], [10.265, 0.992, 10.076], [2.101, 8.026, 13.012], [9.895, 1.526, 6.026], [6.238, 2.583, 11.873], [2.95, 8.216, 5.304], [1.936, 3.928, 14.79], [3.954, 6.67, 8.729], [8.812, 2.699, 11.554], [9.772, 1.387, 11.587], [7.539, 0.433, 5.257], [5.524, 9.154, 5.229], [2.131, 7.895, 11.359], [8.316, 4.594, 7.669], [7.999, 9.572, 13.056], [4.426, 3.384, 8.552], [3.542, 2.037, 12.248], [7.054, 5.082, 8.634], [1.958, 2.332, 10.221], [0.412, 2.685, 6.569], [1.203, 8.597, 7.215], [1.874, 0.763, 8.193], [1.94, 2.366, 6.152], [6.494, 6.686, 8.407], [9.912, 7.127, 12.97], [10.326, 4.081, 6.004], [7.068, 9.426, 5.699], [8.041, 10.284, 8.299], [0.317, 2.795, 8.198], [5.433, 8.547, 9.88], [2.016, 2.54, 11.817], [9.375, 7.399, 7.249], [2.1, 6.208, 6.798], [9.219, 7.242, 5.632], [4.06, 9.236, 5.958], [2.875, 1.327, 7.003], [0.686, 1.74, 12.41], [3.12, 4.274, 8.223], [8.546, 5.795, 5.307], [7.493, 3.721, 11.645], [6.644, 9.414, 12.097], [1.636, 7.568, 6.025], [8.541, 7.98, 13.024], [5.764, 4.244, 8.198], [7.356, 4.6, 10.182], [4.86, 2.026, 11.247], [8.265, 1.59, 6.134], [5.143, 7.739, 8.491], [0.957, 7.169, 10.455], [4.501, 3.101, 10.114], [7.517, 10.171, 9.798], [0.289, 7.352, 5.099], [3.415, 0.221, 5.959], [0.107, 8.206, 9.56], [2.938, 9.201, 13.707], [9.588, 9.929, 7.963], [7.376, 4.713, 12.843], [5.107, 0.532, 10.671], [9.075, 0.113, 12.313], [7.849, 1.303, 7.713], [10.303, 8.498, 8.013], [2.657, 5.803, 8.273], [1.568, 6.053, 9.455], [7.112, 9.356, 7.331], [8.732, 4.411, 6.126], [4.313, 8.902, 7.51], [8.168, 8.371, 5.098], [0.939, 1.673, 9.172], [2.606, 1.373, 15.215], [0.532, 8.256, 13.411], [4.19, 2.051, 7.649], [7.878, 3.098, 5.633], [2.427, 1.857, 19.648], [0.798, 6.414, 20.245], [4.429, 8.551, 19.803], [4.001, 9.588, 16.414], [0.763, 4.301, 23.901], [5.81, 6.127, 17.982], [4.264, 4.301, 23.902], [0.764, 9.55, 23.902], [9.516, 1.892, 21.892], [7.944, 3.032, 19.313], [2.558, 6.563, 13.596], [7.764, 9.549, 23.901], [7.793, 9.871, 18.694], [2.356, 2.853, 16.649], [6.058, 7.248, 19.649], [4.265, 9.549, 23.902], [2.7, 7.437, 19.816], [6.015, 9.867, 22.082], [6.013, 1.894, 21.892], [9.515, 9.866, 22.081], [6.226, 8.771, 18.036], [1.055, 9.798, 16.218], [0.854, 4.848, 18.706], [2.514, 8.399, 23.472], [4.261, 7.109, 23.839], [1.83, 4.116, 12.084], [9.515, 3.15, 23.474], [0.416, 3.407, 20.016], [4.265, 5.734, 22.372], [7.766, 4.3, 23.902], [7.767, 7.108, 23.842], [4.266, 1.86, 23.849], [9.304, 7.112, 19.789], [2.514, 4.618, 22.083], [4.227, 0.81, 20.221], [0.694, 4.018, 16.945], [9.515, 4.614, 22.079], [6.015, 3.149, 23.475], [9.515, 8.398, 23.473], [9.655, 8.721, 18.477], [0.764, 7.108, 23.846], [4.266, 0.487, 22.376], [2.509, 7.145, 21.888], [4.261, 6.046, 20.218], [0.765, 1.859, 23.848], [3.392, 1.262, 17.91], [4.475, 10.069, 18.373], [0.596, 10.168, 18.147], [2.516, 1.897, 21.894], [5.131, 3.558, 19.369], [9.563, 1.989, 19.696], [2.514, 3.151, 23.477], [9.209, 0.71, 18.043], [7.712, 8.451, 20.091], [4.262, 4.912, 18.273], [6.016, 4.617, 22.084], [6.015, 7.142, 21.89], [6.24, 2.094, 19.8], [7.696, 5.966, 20.248], [0.756, 0.592, 20.218], [1.022, 1.665, 18.025], [7.766, 0.484, 22.375], [0.764, 5.736, 22.372], [2.182, 9.108, 18.791], [6.186, 0.763, 18.278], [7.765, 1.858, 23.844], [0.766, 0.487, 22.375], [9.677, 5.896, 18.274], [7.767, 5.734, 22.373], [9.518, 7.142, 21.89], [6.014, 8.399, 23.472], [2.516, 9.87, 22.085], [9.819, 1.366, 15.124], [7.869, 0.639, 20.304], [2.644, 10.11, 15.365], [4.07, 3.893, 16.568], [1.446, 5.032, 13.618], [5.147, 6.155, 11.798], [10.368, 6.567, 11.497], [5.49, 1.842, 14.83], [7.631, 10.08, 14.491], [7.859, 4.492, 16.985], [2.512, 6.184, 18.231], [2.61, 3.647, 18.773], [5.953, 7.836, 15.466], [10.211, 5.843, 13.93], [0.631, 7.091, 16.245]]}, "structure_after_r2SCAN": {"cell_angstrom": [10.5, 10.5, 29.0], "elements": "Si O Si O O O O O O Si O O O O Si Si O Si O Si O O O O Si O Si Si O O Si O O Si Si Si O O O Si O Si O O O Si Si Si Si O O O O O O O O O O O Si Si O O Si O O Si O O O O Hf O O O O O O O O O O O Hf Hf Hf O Hf O O O O O Hf Hf O O Hf O Hf O O O Hf O O O O Hf Hf O O Hf O O O O Hf Hf O O Hf Hf O O Hf O O Hf O O O Hf Hf O O O Hf O Hf O Hf O Rb O Ti O Ti Rb O Rb O Rb O O Rb O Rb", "tags": "111010101100101011100001100001100000100110101101111001101110001000011100111121222112111212221112212122221211222122212111211211122111122112212222111111111111111", "positions_angstrom": [[6.192, 9.804, 10.651], [10.311, 0.972, 10.067], [2.216, 8.123, 12.958], [9.895, 1.526, 6.026], [6.266, 2.668, 11.907], [2.95, 8.216, 5.304], [2.166, 4.004, 14.709], [3.954, 6.67, 8.729], [8.838, 2.669, 11.492], [9.823, 1.386, 11.568], [7.539, 0.433, 5.257], [5.524, 9.154, 5.229], [2.176, 7.991, 11.298], [8.316, 4.594, 7.669], [8.089, 9.587, 13.06], [4.426, 3.384, 8.552], [3.559, 2.09, 12.247], [7.052, 5.084, 8.638], [1.99, 2.347, 10.203], [0.412, 2.685, 6.569], [1.203, 8.597, 7.215], [1.874, 0.763, 8.193], [1.94, 2.366, 6.152], [6.492, 6.69, 8.424], [10.038, 7.18, 13.02], [10.326, 4.081, 6.004], [7.068, 9.426, 5.699], [8.041, 10.284, 8.299], [0.317, 2.795, 8.198], [5.437, 8.576, 9.89], [2.048, 2.585, 11.797], [9.375, 7.399, 7.249], [2.1, 6.208, 6.798], [9.219, 7.242, 5.632], [4.06, 9.236, 5.958], [2.875, 1.327, 7.003], [0.725, 1.77, 12.394], [3.12, 4.274, 8.223], [8.546, 5.795, 5.307], [7.565, 3.732, 11.634], [6.739, 9.356, 12.1], [1.636, 7.568, 6.025], [8.649, 8.005, 13.097], [5.764, 4.244, 8.198], [7.375, 4.606, 10.176], [4.902, 2.064, 11.297], [8.265, 1.59, 6.134], [5.137, 7.745, 8.514], [0.997, 7.209, 10.455], [4.548, 3.064, 10.098], [7.522, 10.188, 9.797], [0.289, 7.352, 5.099], [3.415, 0.221, 5.959], [0.095, 8.206, 9.56], [3.084, 9.28, 13.651], [9.588, 9.929, 7.963], [7.581, 4.732, 12.825], [5.168, 0.543, 10.79], [9.144, 0.104, 12.282], [7.849, 1.303, 7.713], [10.303, 8.498, 8.013], [2.657, 5.803, 8.273], [1.572, 6.076, 9.45], [7.112, 9.356, 7.331], [8.732, 4.411, 6.126], [4.313, 8.902, 7.51], [8.168, 8.371, 5.098], [0.962, 1.685, 9.173], [2.984, 1.524, 15.201], [0.653, 8.339, 13.397], [4.19, 2.051, 7.649], [7.878, 3.098, 5.633], [2.801, 2.094, 19.622], [1.17, 6.645, 20.239], [4.797, 8.8, 19.8], [4.319, 9.789, 16.393], [1.132, 4.564, 23.893], [6.164, 6.379, 17.957], [4.633, 4.564, 23.893], [1.133, 9.813, 23.894], [9.885, 2.154, 21.884], [8.302, 3.275, 19.332], [2.682, 6.642, 13.498], [8.133, 9.812, 23.893], [8.159, 10.107, 18.688], [2.718, 3.057, 16.617], [6.422, 7.494, 19.642], [4.634, 9.812, 23.894], [3.072, 7.686, 19.811], [6.384, 10.13, 22.074], [6.382, 2.156, 21.884], [9.884, 10.129, 22.073], [6.584, 9.015, 18.026], [1.385, 9.977, 16.201], [1.239, 5.087, 18.704], [2.882, 8.662, 23.464], [4.63, 7.372, 23.831], [1.831, 4.163, 12.026], [9.884, 3.413, 23.466], [0.8, 3.61, 19.968], [4.634, 5.997, 22.363], [8.135, 4.563, 23.894], [8.136, 7.371, 23.834], [4.635, 2.122, 23.841], [9.671, 7.351, 19.779], [2.883, 4.881, 22.075], [4.606, 1.066, 20.204], [1.09, 4.267, 16.938], [9.884, 4.877, 22.071], [6.384, 3.412, 23.467], [9.884, 8.661, 23.465], [10.02, 8.957, 18.471], [1.133, 7.371, 23.838], [4.635, 0.75, 22.368], [2.878, 7.408, 21.88], [4.625, 6.291, 20.196], [1.134, 2.122, 23.84], [3.84, 1.546, 17.887], [4.835, 10.306, 18.357], [0.964, 10.394, 18.147], [2.885, 2.16, 21.886], [5.545, 3.804, 19.277], [9.901, 2.229, 19.722], [2.883, 3.414, 23.468], [9.588, 0.96, 18.048], [8.075, 8.699, 20.08], [4.614, 5.164, 18.241], [6.385, 4.88, 22.076], [6.384, 7.405, 21.882], [6.587, 2.323, 19.789], [8.063, 6.22, 20.23], [1.117, 0.838, 20.189], [1.464, 1.854, 17.944], [8.135, 0.747, 22.366], [1.133, 5.999, 22.364], [2.565, 9.375, 18.793], [6.562, 1.005, 18.246], [8.133, 2.121, 23.836], [1.135, 0.75, 22.367], [10.052, 6.131, 18.271], [8.136, 5.996, 22.364], [9.887, 7.405, 21.882], [6.383, 8.662, 23.464], [2.884, 10.133, 22.077], [10.073, 1.419, 15.121], [8.224, 0.879, 20.293], [2.954, 10.268, 15.322], [4.383, 4.18, 16.515], [1.582, 5.103, 13.578], [5.457, 6.305, 12.005], [10.45, 6.609, 11.538], [5.901, 1.861, 15.155], [7.738, 10.146, 14.482], [8.223, 4.711, 17.011], [2.875, 6.445, 18.215], [2.993, 3.888, 18.771], [6.213, 7.935, 15.552], [10.372, 5.922, 13.995], [0.984, 7.27, 16.206]]}, "run_times": ["melt and quench of 2 cells with the learned potential PET-MAD, 64 runs (159 atoms): 2,963 to 5,869 s each on 4 vCPUs (AMD EPYC, Intel Xeon).", "r²SCAN relaxation, 126 runs (159 atoms): 98 to 1,283 s each on 16 vCPUs (AMD EPYC, Intel Xeon).", "HSE06 single point, 4 runs (159 atoms): 597 to 708 s each on 16 vCPUs (AMD EPYC)."]}